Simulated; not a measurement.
{"series": "Ions by the loss of I from FeIₙ, in the gas", "what_changes": "the number of I ligands, n", "about": "These values are gathered from the members' own records, and the series may have further members that aren't given here. A pair of members is compared in the methods that have both. The methods disagree on it if two put it in opposite orders, each by more than any stated margin, and it's otherwise too close to tell if one is within that margin. Signs are counted likewise. A percentage is null where the mean size is within the margin. Agreement between methods doesn't show that they're right.", "quantities": [{"quantity": "the threshold at 0 K of dissociative attachment, with the electron on what is lost, in eV", "methods_and_checks": ["A threshold is the least energy that an electron has to bring for the parts at rest, with no barrier or resonance calculated, and a negative one means that the step gives out energy. Single points in PySCF, in a triple-zeta basis with diffuse functions (quadruple zeta for CCSD(T)), on ωB97X-D3(BJ) structures, with a shared spin–orbit shift and, unless the value is vertical, zero-point energy. A member may never have been made. Each ion has the lowest form that any start reached. Other isomers weren't searched for, and may lie lower. Thresholds of attachment aren't checked against measurements."], "members": [{"member": "e⁻ + FeI → Fe + I⁻", "note": "The methods disagree on the spin of FeI: the quartet is lower in ωB97M-V, by up to 0.26 eV. The relaxed FeI is taken as the sextet in every method.", "ωB97M-V": -0.99, "PBE0-D3(BJ)": -0.55, "r²SCAN-D4": -0.42, "B2GP-PLYP-D3(BJ)": -0.8, "CCSD(T)": -0.85}, {"member": "e⁻ + FeI2 → FeI + I⁻", "note": "The methods disagree on the spin of FeI: the quartet is lower in ωB97M-V, by up to 0.26 eV. The relaxed FeI is taken as the sextet in every method.", "ωB97M-V": 0.5, "PBE0-D3(BJ)": 0.42, "r²SCAN-D4": 0.44, "B2GP-PLYP-D3(BJ)": 0.44, "CCSD(T)": 0.41}, {"member": "e⁻ + FeI3 → FeI2 + I⁻", "note": "ωB97M-V is 0.44 eV from CCSD(T) for this value, so the main value is unsure.", "ωB97M-V": -2.04, "PBE0-D3(BJ)": -1.61, "r²SCAN-D4": -1.09, "B2GP-PLYP-D3(BJ)": -1.7, "CCSD(T)": -1.6}], "agreement": {"margin": 0.05, "all methods": {"on_each_member's_sign": {"agree": 3, "disagree": 0}, "on_each_pair's_order": {"agree": 3, "disagree": 0}}, "PBE0-D3(BJ) against ωB97M-V": {"on_each_member's_sign": {"agree": 3, "disagree": 0}, "on_each_pair's_order": {"agree": 3, "disagree": 0}, "mean_difference": 0.263, "mean_absolute_difference_as_percent_of_the_mean_size": 26.9, "mean_absolute_difference_in_changes_between_members_as_percent_of_their_mean_size": 20.5}, "r²SCAN-D4 against ωB97M-V": {"on_each_member's_sign": {"agree": 3, "disagree": 0}, "on_each_pair's_order": {"agree": 3, "disagree": 0}, "mean_difference": 0.487, "mean_absolute_difference_as_percent_of_the_mean_size": 44.8, "mean_absolute_difference_in_changes_between_members_as_percent_of_their_mean_size": 39.8}, "B2GP-PLYP-D3(BJ) against ωB97M-V": {"on_each_member's_sign": {"agree": 3, "disagree": 0}, "on_each_pair's_order": {"agree": 3, "disagree": 0}, "mean_difference": 0.157, "mean_absolute_difference_as_percent_of_the_mean_size": 16.7, "mean_absolute_difference_in_changes_between_members_as_percent_of_their_mean_size": 15.7}, "CCSD(T) against ωB97M-V": {"on_each_member's_sign": {"agree": 3, "disagree": 0}, "on_each_pair's_order": {"agree": 3, "disagree": 0}, "mean_difference": 0.163, "mean_absolute_difference_as_percent_of_the_mean_size": 19.0, "mean_absolute_difference_in_changes_between_members_as_percent_of_their_mean_size": 20.9}}}, {"quantity": "the threshold at 0 K of dissociative ionisation, in eV", "methods_and_checks": ["A threshold is the least energy that an electron has to bring for the parts at rest, with no barrier or resonance calculated, and a negative one means that the step gives out energy. Single points in PySCF, in a triple-zeta basis with diffuse functions (quadruple zeta for CCSD(T)), on ωB97X-D3(BJ) structures, with a shared spin–orbit shift and, unless the value is vertical, zero-point energy. A member may never have been made. Each ion has the lowest form that any start reached. Other isomers weren't searched for, and may lie lower. The check that follows covers only the members that are marked as within it. On 16 measured thresholds of dissociative ionisation (of halomethanes, three hydrides and three carbonyls), ωB97M-V is off by a mean of 0.25 eV (2.1%), which passes the limit of 3% that was set beforehand, as do its trends."], "members": [{"member": "e⁻ + FeI → Fe⁺ + I + 2 e⁻", "note": "The methods disagree on the spin of FeI: the quartet is lower in ωB97M-V, by up to 0.26 eV. The relaxed FeI is taken as the sextet in every method. The methods disagree on the spin of Fe⁺: the quartet is lower in ωB97M-V, by up to 0.13 eV. The relaxed Fe⁺ is taken as the sextet in every method. Its own record has more doubts.", "ωB97M-V": 10.01, "PBE0-D3(BJ)": 10.08, "r²SCAN-D4": 10.32, "B2GP-PLYP-D3(BJ)": 9.91, "CCSD(T)": 9.97}, {"member": "e⁻ + FeI2 → FeI⁺ + I + 2 e⁻", "note": "The spin–orbit shift, which is only rough for a transition metal's ions, is 0.32 eV for this value.", "ωB97M-V": 10.94, "PBE0-D3(BJ)": 10.99, "r²SCAN-D4": 11.02, "B2GP-PLYP-D3(BJ)": 11.01, "CCSD(T)": 11.03}, {"member": "e⁻ + FeI3 → FeI2⁺ + I + 2 e⁻", "note": "The spin–orbit shift, which is only rough for a transition metal's ions, is 0.33 eV for this value. The quartet of FeI2⁺ lies too close to its sextet to be sure of its spin.", "ωB97M-V": 10.43, "PBE0-D3(BJ)": 10.48, "r²SCAN-D4": 10.54, "B2GP-PLYP-D3(BJ)": 10.38, "CCSD(T)": 10.48}], "agreement": {"margin": 0.05, "all methods": {"on_each_member's_sign": {"agree": 3, "disagree": 0}, "on_each_pair's_order": {"agree": 3, "disagree": 0}}, "PBE0-D3(BJ) against ωB97M-V": {"on_each_member's_sign": {"agree": 3, "disagree": 0}, "on_each_pair's_order": {"agree": 3, "disagree": 0}, "mean_difference": 0.0567, "mean_absolute_difference_as_percent_of_the_mean_size": 0.5, "mean_absolute_difference_in_changes_between_members_as_percent_of_their_mean_size": 2.2}, "r²SCAN-D4 against ωB97M-V": {"on_each_member's_sign": {"agree": 3, "disagree": 0}, "on_each_pair's_order": {"agree": 3, "disagree": 0}, "mean_difference": 0.167, "mean_absolute_difference_as_percent_of_the_mean_size": 1.6, "mean_absolute_difference_in_changes_between_members_as_percent_of_their_mean_size": 24.7}, "B2GP-PLYP-D3(BJ) against ωB97M-V": {"on_each_member's_sign": {"agree": 3, "disagree": 0}, "on_each_pair's_order": {"agree": 3, "disagree": 0}, "mean_difference": -0.0267, "mean_absolute_difference_as_percent_of_the_mean_size": 0.7, "mean_absolute_difference_in_changes_between_members_as_percent_of_their_mean_size": 18.3}, "CCSD(T) against ωB97M-V": {"on_each_member's_sign": {"agree": 3, "disagree": 0}, "on_each_pair's_order": {"agree": 3, "disagree": 0}, "mean_difference": 0.0333, "mean_absolute_difference_as_percent_of_the_mean_size": 0.6, "mean_absolute_difference_in_changes_between_members_as_percent_of_their_mean_size": 14.0}}}, {"quantity": "the threshold at 0 K of dissociative attachment, with the electron on what remains, in eV", "methods_and_checks": ["A threshold is the least energy that an electron has to bring for the parts at rest, with no barrier or resonance calculated, and a negative one means that the step gives out energy. Single points in PySCF, in a triple-zeta basis with diffuse functions (quadruple zeta for CCSD(T)), on ωB97X-D3(BJ) structures, with a shared spin–orbit shift and, unless the value is vertical, zero-point energy. A member may never have been made. Each ion has the lowest form that any start reached. Other isomers weren't searched for, and may lie lower. Thresholds of attachment aren't checked against measurements."], "members": [{"member": "e⁻ + FeI → Fe⁻ + I", "note": "The methods disagree on the spin of FeI: the quartet is lower in ωB97M-V, by up to 0.26 eV. The relaxed FeI is taken as the sextet in every method. The spin–orbit shift, which is only rough for a transition metal's ions, is 0.29 eV for this value.", "ωB97M-V": 1.83, "PBE0-D3(BJ)": 2.19, "r²SCAN-D4": 2.12, "B2GP-PLYP-D3(BJ)": 2.05, "CCSD(T)": 2.17}, {"member": "e⁻ + FeI2 → FeI⁻ + I", "ωB97M-V": 1.51, "PBE0-D3(BJ)": 1.72, "r²SCAN-D4": 1.62, "B2GP-PLYP-D3(BJ)": 1.74, "CCSD(T)": 1.57}, {"member": "e⁻ + FeI3 → FeI2⁻ + I", "note": "ωB97M-V is 0.69 eV from CCSD(T) for this value, so the main value is unsure.", "ωB97M-V": -1.63, "PBE0-D3(BJ)": -0.88, "r²SCAN-D4": -0.44, "B2GP-PLYP-D3(BJ)": -1.24, "CCSD(T)": -0.94}], "agreement": {"margin": 0.05, "all methods": {"on_each_member's_sign": {"agree": 3, "disagree": 0}, "on_each_pair's_order": {"agree": 3, "disagree": 0}}, "PBE0-D3(BJ) against ωB97M-V": {"on_each_member's_sign": {"agree": 3, "disagree": 0}, "on_each_pair's_order": {"agree": 3, "disagree": 0}, "mean_difference": 0.44, "mean_absolute_difference_as_percent_of_the_mean_size": 26.6, "mean_absolute_difference_in_changes_between_members_as_percent_of_their_mean_size": 15.6}, "r²SCAN-D4 against ωB97M-V": {"on_each_member's_sign": {"agree": 3, "disagree": 0}, "on_each_pair's_order": {"agree": 3, "disagree": 0}, "mean_difference": 0.53, "mean_absolute_difference_as_percent_of_the_mean_size": 32.0, "mean_absolute_difference_in_changes_between_members_as_percent_of_their_mean_size": 31.2}, "B2GP-PLYP-D3(BJ) against ωB97M-V": {"on_each_member's_sign": {"agree": 3, "disagree": 0}, "on_each_pair's_order": {"agree": 3, "disagree": 0}, "mean_difference": 0.28, "mean_absolute_difference_as_percent_of_the_mean_size": 16.9, "mean_absolute_difference_in_changes_between_members_as_percent_of_their_mean_size": 4.9}, "CCSD(T) against ωB97M-V": {"on_each_member's_sign": {"agree": 3, "disagree": 0}, "on_each_pair's_order": {"agree": 3, "disagree": 0}, "mean_difference": 0.363, "mean_absolute_difference_as_percent_of_the_mean_size": 21.9, "mean_absolute_difference_in_changes_between_members_as_percent_of_their_mean_size": 18.2}}}]}